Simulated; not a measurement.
{"formula": "SrIrV2O8", "space_group": "P-3m1", "property": "magnetic ordering temperature, exchange couplings and magnons", "method": {"name": "r²SCAN linear response, with a classical Monte Carlo", "program": "The DFT code and UppASD 6.0.2"}, "notes": ["These values belong to the calculated collinear order, which may well not be the real one, and another order would have others.", "The spins are turned slightly, with all the electrons free to relax, and the energy is mapped on E = −Σ J e·e over pairs of unit vectors, so a positive J favours parallel spins.", "The Curie–Weiss temperature is much rougher than an ordering temperature, and can have the wrong sign where couplings compete.", "A coupling's neighbours are the number of such pairs that an atom of its first site has, on average.", "The values leave out spin–orbit coupling.", "The remaining notes are on the crystal's structure and ground state.", "Without a U, r²SCAN can turn an insulating oxide or halide with moments into a metal.", "The magnetic orders were compared without spin–orbit coupling, which is strong on Ir, and can change which is lowest.", "r²SCAN can give a metal moments that are too large, or that the real one lacks, and can choose the wrong order."], "caution": "Some of these results are doubtful; see the notes after them.", "values": {"neel_temperature_K": 104, "mean_field_temperature_K": 211, "curie_weiss_temperature_K": 205, "model_keeps_the_order": true, "magnon_bandwidth_meV": 191, "fastest_magnon_speed_km_per_s": 6.6, "slowest_magnon_speed_km_per_s": 1.7, "mean_spins_with_what_they_induce_μB": {"Ir": 0.98}, "chief_couplings": [{"pair": "Ir–Ir", "distance_Å": 5.51, "neighbours": 4, "spins": "parallel", "J_meV": 12.1}, {"pair": "Ir–Ir", "distance_Å": 5.51, "neighbours": 2, "spins": "parallel", "J_meV": 7.2}, {"pair": "Ir–Ir", "distance_Å": 8.7, "neighbours": 12, "spins": "opposed", "J_meV": {"from": -0.22, "to": -0.16}}, {"pair": "Ir–Ir", "distance_Å": 9.54, "neighbours": 2, "spins": "parallel", "J_meV": -1.9}, {"pair": "Ir–Ir", "distance_Å": 9.54, "neighbours": 4, "spins": "parallel", "J_meV": -0.8}]}, "structure": {"cell": {"a": 5.507, "c": 6.731}, "sites": [["Sr", "1a", 0, 0, 0], ["Ir", "1b", 0, 0, 0.5], ["V", "2d", "1/3", "2/3", 0.2427], ["O", "2d", "1/3", "2/3", 0.9987], ["O", "6i", 0.1602, 0.8398, 0.3194]], "relaxed_in": "r²SCAN", "starting_structure": "a calculated one from the Alexandria database"}, "ground_state": {"method": "r²SCAN", "program": "dft", "energy_above_hull_meV_per_atom": 81, "magnetic_order": "antiferromagnetic", "kind_of_order_is_decided_in_this_method": false}, "notes_on_the_results": {"notes": ["An oxide or a halide without a gap is often a false metal, whose couplings can be far from the real crystal's.", "In this calculation it is a metal.", "All of one atom's couplings add up to: Ir +54.5 meV. In such a sum each counts as positive where it favours this order. The model fades them out between 12 and 24 Å, and each sum is of the faded ones, though the chief couplings are given whole. Pairs that the crystal's symmetry relates have different couplings in this order, which no Heisenberg model on a rigid lattice would give. One cause may be that the order strains the cell, so that the pairs' lengths differ from those listed by up to 0.02 Å. The couplings are therefore averaged for all but the magnons, and then add up to: Ir +54.5 meV. In the model, parallel spins lie 0.77 meV per spin above this order, with the structure held.", "In the model this order is stable against every small turn, so no spiral, canting or other order lies lower.", "Moments this small change their size as they turn, which the model leaves out, so the temperatures may be wrong by a factor of two or more.", "The magnons are from linear spin-wave theory without anisotropy. The higher magnons would be broadened by the electrons' spin flips. The model holds these small moments at a fixed size, so its magnons may be far off.", "The response is on a k-mesh of 243 points, with a smearing of 0.1 eV.", "A metal's distant couplings converge slowly. In our test on 142 metals of up to 16 atoms, by the force theorem, a k-mesh 1.5 times as fine, with the couplings faded out by 36 Å, changed the mean-field temperature by a median 1%. It changed those stiffnesses and magnon speeds that we would give as values by a median 3%, and one in ten by over 14%, and it reversed the order's stability against small turns in 9 of the metals.", "The remaining notes are on the crystal's structure and ground state.", "The gap with spin–orbit coupling isn't given, since it didn't pass our checks.", "The magnetic order is undecided, since the lowest states are too close to rank with confidence.", "A distortion to a lower symmetry strains the crystal by up to 0.2% and shifts atoms by up to 0.02 Å, which is averaged out in the structure that is given.", "The ground state's Fermi level lies about 0.4 eV below a gap of about 1.6 eV, with 2 holes between them for every 24 atoms."]}, "run_times": {"this_property": ["r²SCAN single point (24 atoms, 50 k-points, spin-polarised, light settings): 12 s on 16 vCPUs (AMD EPYC).", "r²SCAN single point with exchange couplings (24 atoms, 243 k-points, spin-polarised): 4.4 min on 16 vCPUs (Intel Xeon).", "UppASD, classical Heisenberg Monte Carlo temperature scan with the model's ground state and spin waves (2 spins and 322 couplings per cell, supercells of some thousands of spins): 3.5 min on 2 vCPUs (AMD EPYC).", "Together these used 81 vCPU-minutes."]}}